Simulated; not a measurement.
{"formula": "La4Co2In5", "space_group": "P2/m", "property": "relaxed structure and formation energy", "method": {"name": "r²SCAN", "program": "dft", "known_error": "On magnetic metals in our tests, it missed measured formation enthalpies by 0.08 eV per atom and volumes by 2% on average. Its competing phases and elements may have used any of our builds. Put on one zero, their energies agreed within 0.13 meV per atom in nine of ten, but about one magnetic run in fifty ended in another state."}, "notes": ["A learned potential took the relaxation's first steps, and DFT finished it. No distortion of lower symmetry was looked for, except any that an order of spins or orbitals brings, so the crystal may be unstable against one.", "The hull is built from a list of measured and predicted phases of these elements, in the same method. Most of those were relaxed by a learned potential and then loosely by DFT, which in a few left the potential's cell as it was.", "In our tests the cohesive energies of 22 transition metals missed by 0.4 eV per atom on average, and a compound carries its elements' errors in proportion.", "The states at the Fermi level are averaged over about 0.1 eV.", "A label such as La1 counts that element's sites, in the structure's order.", "The formation energy is relative to double hcp La, ferromagnetic fcc Co (lower in r²SCAN than its usual form) and tetragonal In.", "Our list of phases has no other structure of this formula, so none was compared.", "r²SCAN puts the magnetic metals Cr, Fe and Co too low in energy beside many of their compounds, so one that has been made can seem unstable, most of all where that element is among its competing phases. In our tests, the formation energies of CoSb, Co₂P, Zr₂Co, HfCo₂, FeGe, FeSi and Cr₃Si lay about 0.1 to 0.2 eV per atom above measured ones, but those of Pt's alloys with Cr or Fe (CrPt₃, FePt, FePt₃ and Fe₃Pt) lay about as far below.", "r²SCAN can give a metal moments that are too large, or that the real one lacks, and can choose the wrong order."], "caution": "Some of these results are doubtful; see the notes after them.", "values": {"formation_energy_eV_per_atom": -0.383, "energy_above_hull_meV_per_atom": 167, "cohesive_energy_eV_per_atom": 3.76, "band_gap_eV": 0.0, "states_at_fermi_level_per_eV_per_atom": 0.65, "unenhanced_sommerfeld_coefficient_mJ_per_K2_per_mol_of_atoms": 1.53, "density_g_per_cm3": 7.02, "volume_Å3_per_atom": 26.81, "magnetic_order": "ferromagnetic", "kind_of_order_is_decided_in_this_method": false, "net_moment_μB_per_formula_unit": 1.38, "dimensions_of_bonding": 3, "is_polar": false, "nearest_neighbours_Å": {"Co–Co": 2.41, "La–Co": 3.0, "In–In": 3.02}, "neighbours": {"La1": "4 Co (2 at 3.00 and 2 at 3.01 Å), 6 In (2 at 3.41, 2 at 3.44 and 2 at 3.54 Å) and 2 La at 3.72 Å", "La2": "2 Co at 3.03 Å (76° apart), 8 In at 3.37 to 3.55 Å and 2 La at 3.72 Å", "Co": "1 Co at 2.41 Å, 6 La (2 at 3.00, 2 at 3.01 and 2 at 3.03 Å) and 2 In at 3.13 and 3.18 Å", "In1": "6 In (2 at 3.02, 2 at 3.03 and 2 at 3.72 Å) and 4 La at 3.50 Å", "In2": "4 In (1 at 3.02, 1 at 3.12 and 2 at 3.72 Å), 1 Co at 3.13 Å and 6 La (2 at 3.41, 2 at 3.43 and 2 at 3.54 Å)", "In3": "4 In (1 at 3.03, 1 at 3.12 and 2 at 3.72 Å), 1 Co at 3.18 Å and 6 La (2 at 3.37, 2 at 3.44 and 2 at 3.55 Å)"}, "lowest_mixture_of_other_formulas": [{"formula": "LaIn", "space_group": "I4/mmm", "share_of_atoms": 0.455, "formation_energy_eV_per_atom": -0.66, "structure_is_from": "our own calculations"}, {"formula": "La3In5", "space_group": "Cmcm", "share_of_atoms": 0.364, "formation_energy_eV_per_atom": -0.686, "structure_is_by_analogy": true}, {"formula": "Co", "share_of_atoms": 0.182}], "energy_above_that_mixture_meV_per_atom": 167}, "structure": {"cell": {"a": 7.983, "b": 3.723, "c": 9.977, "beta": 95.87}, "sites": [["La", "2m", 0.2624, 0, 0.5544], ["La", "2m", 0.3394, 0, 0.1506], ["Co", "2n", 0.4439, 0.5, 0.3834], ["In", "1b", 0, 0.5, 0], ["In", "2n", 0.0535, 0.5, 0.3045], ["In", "2n", 0.3083, 0.5, 0.8463]], "relaxed_in": "r²SCAN", "before_relaxation": {"source": "a calculated one from the Alexandria database", "space_group": "P2/m", "cell": {"a": 7.9, "b": 3.77, "c": 9.762, "beta": 94.07}, "sites": [["La", "2m", 0.2873, 0, 0.554], ["La", "2m", 0.3298, 0, 0.1576], ["Co", "2n", 0.415, 0.5, 0.36], ["In", "1b", 0, 0.5, 0], ["In", "2n", 0.0465, 0.5, 0.3251], ["In", "2n", 0.3183, 0.5, 0.8468]]}}, "notes_on_the_results": {"notes": ["The magnetic order is undecided, since the lowest states are too close to rank with confidence."]}, "run_times": {"relaxation_and_ground_state": ["The learned potential PET-OMat, first guess at the structure, which DFT may not use (11 atoms): 13 s on 4 vCPUs (Intel Xeon).", "r²SCAN single point, 2 runs (11 atoms): 26 s (36 k-points, spin-polarised) and 41 s (160 k-points, light settings) on 4 vCPUs (Intel Xeon).", "r²SCAN single point, 25 runs (spin-polarised): from 8 s (11 atoms, 160 k-points, light settings) to 55 s (11 atoms, 320 k-points) on 16 vCPUs, summing to 9.9 min.", "r²SCAN relaxation (11 atoms, 120 k-points, spin-polarised, 8 steps): 31 s on 16 vCPUs (AMD EPYC).", "r²SCAN single point with band energies (11 atoms, 320 k-points, bands at 226 k-points, spin-polarised): 73 s on 16 vCPUs (Intel Xeon).", "Together these used 3.2 vCPU-hours."]}}